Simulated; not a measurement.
{"formula": "ZrCu2Zn3", "space_group": "P6/mmm", "property": "relaxed structure and formation energy", "method": {"name": "r²SCAN", "program": "dft", "known_error": "On alloys and other crystals with few anions or none in our tests, it missed measured formation enthalpies by 0.05 eV per atom and volumes by 1.5% on average. Its competing phases and elements may have used any of our builds. Put on one zero, their energies agreed within 0.13 meV per atom in nine of ten, but about one magnetic run in fifty ended in another state."}, "notes": ["A learned potential took the relaxation's first steps, and DFT finished it. No distortion of lower symmetry was looked for, except any that an order of spins or orbitals brings, so the crystal may be unstable against one.", "The hull is built from a list of measured and predicted phases of these elements, in the same method. Most of those were relaxed by a learned potential and then loosely by DFT, which in a few left the potential's cell as it was.", "In our tests the cohesive energies of 22 transition metals missed by 0.4 eV per atom on average, and a compound carries its elements' errors in proportion.", "The states at the Fermi level are averaged over about 0.1 eV.", "The formation energy is relative to ω-Zr (lower in r²SCAN than its usual form), fcc Cu and hcp Zn.", "Our list of phases has no other structure of this formula, so none was compared."], "structure": {"cell": {"a": 4.949, "c": 4.101}, "sites": [["Zr", "1a", 0, 0, 0], ["Cu", "2c", "1/3", "2/3", 0], ["Zn", "3g", 0.5, 0, 0.5]], "relaxed_in": "r²SCAN", "before_relaxation": {"source": "a calculated one from the Alexandria database", "space_group": "P6/mmm", "cell": {"a": 5.005, "c": 4.166}, "sites": [["Zr", "1a", 0, 0, 0], ["Cu", "2c", "1/3", "2/3", 0], ["Zn", "3g", 0.5, 0, 0.5]]}}, "values": {"formation_energy_eV_per_atom": -0.24, "energy_above_hull_meV_per_atom": 2, "cohesive_energy_eV_per_atom": 3.22, "band_gap_eV": 0.0, "states_at_fermi_level_per_eV_per_atom": 0.31, "unenhanced_sommerfeld_coefficient_mJ_per_K2_per_mol_of_atoms": 0.72, "density_g_per_cm3": 7.91, "volume_Å3_per_atom": 14.5, "magnetic_order": "none", "dimensions_of_bonding": 3, "is_polar": false, "nearest_neighbours_Å": {"Zn–Zn": 2.47, "Cu–Zn": 2.5, "Zr–Cu": 2.86}, "neighbours": {"Zr": "6 Cu at 2.86 Å and 12 Zn at 3.21 Å", "Cu": "6 Zn at 2.50 Å, 3 Zr at 2.86 Å and 3 Cu at 2.86 Å", "Zn": "4 Zn at 2.47 Å, 4 Cu at 2.50 Å and 4 Zr at 3.21 Å [icosahedron]"}, "lowest_mixture_of_other_formulas": [{"formula": "Zr6Cu7Zn16", "space_group": "Fm-3m", "share_of_atoms": 0.795, "formation_energy_eV_per_atom": -0.281, "structure_is_from": "the Materials Project"}, {"formula": "Cu3Zn", "space_group": "Pm-3m", "share_of_atoms": 0.177, "formation_energy_eV_per_atom": -0.076, "structure_is_by_analogy": true}, {"formula": "ZrCu4Zn8", "space_group": "I4/mmm", "share_of_atoms": 0.027, "formation_energy_eV_per_atom": -0.193, "structure_is_from": "Alexandria"}], "energy_above_that_mixture_meV_per_atom": 2}, "notes_on_the_results": {"notes": ["The relaxed crystal is itself among the listed phases, one from Alexandria.", "No lower state came from starting with parallel or opposed spins."]}, "run_times": {"relaxation_and_ground_state": ["The learned potential PET-MAD, first guess at the structure, which DFT may not use (6 atoms): 10 s on 4 vCPUs (Intel Xeon).", "r²SCAN single point, 12 runs: from 5 s (6 atoms, 441 k-points, light settings) to 26 s (12 atoms, 216 k-points, spin-polarised, light settings) on 4 vCPUs (AMD EPYC), summing to 2.3 min.", "r²SCAN relaxation (6 atoms, 576 k-points, 5 steps): 15 s on 4 vCPUs (AMD EPYC).", "r²SCAN single point with band energies (6 atoms, 640 k-points, bands at 209 k-points): 11 s on 4 vCPUs (AMD EPYC).", "Together these used 12 vCPU-minutes."]}}